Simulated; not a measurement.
{"formula": "Sr3In2Ge2", "space_group": "Immm", "property": "band gap", "method": {"name": "HSE06, without phonons or spin–orbit coupling", "program": "dft", "known_error": "In our tests HSE06 closed several narrow gaps, of up to 0.3 eV, and an optical one of 0.75 eV. A zero can also be false where the real crystal has a lower symmetry."}, "values": {"band_gap_eV": 0.0, "band_gap_with_spin_orbit_eV": null}, "structure": {"cell": {"a": 4.377, "b": 4.89, "c": 20.053}, "sites": [["Sr", "2a", 0, 0, 0], ["Sr", "4j", 0.5, 0, 0.1862], ["In", "4i", 0, 0, 0.4305], ["Ge", "4j", 0.5, 0, 0.3514]], "relaxed_in": "r²SCAN", "starting_structure": "a calculated one from the Alexandria database"}, "ground_state": {"method": "r²SCAN", "program": "dft", "energy_above_hull_meV_per_atom": 39, "band_gap_eV": 0.0, "magnetic_order": "none"}, "notes_on_the_results": {"notes": ["HSE06 with spin–orbit coupling wasn't run, since so plain a metal would have no gap with it either."]}, "run_times": {"this_property": ["HSE06 single point with band energies (7 atoms, 64 k-points, bands at 7 k-points): 17 s on 16 vCPUs (AMD EPYC)."]}}